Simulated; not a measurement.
{"material": "amorphous SiO₂/largely crystalline HfO₂ with an oxide layer of 75% Al and 25% Ti", "family": "dipole layers between amorphous silica and largely crystalline hafnia", "design": {"dopant": "Al", "codopant": "Ti", "share": 25}, "added_cations_1e14_per_cm2": {"Al": 5.44, "Ti": 1.81}, "method": "Learned potentials made this structure. NEP89 quenched the two films, and PET-MAD relaxed them, and then, with every mass set to 25 u, melted the middle of the stack at 5000 K, held it at 3200 K for 4.5 ps, cooled it to 1400 K in 9 ps and then to 100 K, and relaxed it. r²SCAN at 500 eV (PAW, Γ point, dipole correction) then relaxed it for up to 12 steps, towards 0.12 eV/Å. Atoms tagged 0 stayed where the potentials put them, and those tagged 2 moved as one body. The undoped stacks' and crystalline oxides' values were calculated beforehand in the DFT code, with the same PAW files. A threshold shift is the vacuum step of a blank, which is the same stack with a layer of HfO₂, less this stack's.", "check_against_measurements": "This method missed its check: for six elements, differences between mean shifts were 0.32 V off, where 0.25 was allowed and predicting no change gives 0.44. That supports a large change's direction, and not its size. The other quantities are unchecked. Measured with Al alone, in other stacks: +40 mV for each 10¹⁴/cm² (Suarez-Segovia et al., IEEE Electron Device Letters), and +0.12 V for 0.56 nm of its oxide (Zheng et al., IEEE Transactions on Electron Devices, 2022). Measured with Ti alone, in other stacks: about +0.25 V for 1 nm of its oxide (Maeng et al., Applied Physics Letters 96, 082905, 2010).", "limits": "There is no silicon channel, gate metal or fixed charge, and the layer was put at the interface by hand. The potentials have no explicit long-range electrostatics. PET-MAD's energies favour large dipoles more than r²SCAN's do, so it probably exaggerates differences between layers. The slab's free faces can set its gap. The melt's height is fixed by an assumed volume for each oxide, which the added thickness mostly repeats.", "note": "This is one small glass. Its step scatters from glass to glass by 0.6 to 1.2 V, depending on the layer, so only the mean of many is a prediction. A state's shares are as the DFT code divides it among the atoms, and another division would give other shares.", "zero_of_the_shifts": "The blank only adds HfO₂ to HfO₂, which should shift nothing, yet its vacuum step lies 0.26 ± 0.05 V from that of the stack with no layer, for an unknown cause. So the zero of these shifts is unsure by about that much, and those from the blank were mostly more negative than the measured ones.", "threshold_shift_of_all_cells_V": {"mean": 0.167, "standard_error": 0.069, "cells": 128, "mean_from_the_stack_with_no_layer": 0.431}, "r2SCAN": {"vacuum_step_hafnia_less_silica_eV": -1.298, "slab_gap_eV": 3.244, "highest_filled_state_shares": {"Si": 0.0, "O": 0.95, "Hf": 0.05, "Al": 0.0, "Ti": 0.0}, "lowest_empty_state_shares": {"Si": 0.01, "O": 0.2, "Hf": 0.03, "Al": 0.01, "Ti": 0.76}, "threshold_shift_V": -0.48, "largest_force_left_eV_per_angstrom": 0.786, "dopants": {"Al": {"effective_coordination_number": 4.07, "oxygen_bond_angstrom": 1.788, "share_of_its_oxygens_on_Si": 0.47, "share_of_its_oxygens_on_Hf": 0.42}, "Ti": {"effective_coordination_number": 3.93, "oxygen_bond_angstrom": 1.839, "share_of_its_oxygens_on_Si": 0.5, "share_of_its_oxygens_on_Hf": 0.38}}, "Si_O_Si_bridges": 41, "oxygens_on_one_Si": 14, "O_O_bonds": 0}, "structure_from_the_learned_potentials": {"cell_angstrom": [10.5, 10.5, 29.0], "elements": "Si O O Si O O O O O O O O O O Si O O O O Si O Si O Si O O O Si O O Si O Si Si O O O O O Si O O Si Si Si Si Si O O O O O O Si Si O O O Si Si Si Si O O O O O O Si Si O O O O O Hf O O Hf Hf O O O Hf Hf O Hf O Hf O O Hf O O O O O O O O O O Hf Hf O Hf O Hf Hf Hf O O Hf O O O O O O O O Hf O O O O O O Hf O O Hf O Hf Hf O Hf O Hf Hf Hf O O O O O Al Al Ti O O O O O O O O Al Al O O Al Ti O Al", "tags": "011000001100101101111111010100100110011011101011111001101100001100000110122221121212221222111222221221211121111121112211121121211222111122212122111111111111111111111", "positions_angstrom": [[5.218, 5.362, 8.218], [2.751, 5.688, 11.568], [8.892, 3.417, 9.529], [4.324, 3.213, 6.329], [1.137, 1.319, 6.145], [6.629, 0.207, 6.347], [0.399, 10.289, 8.299], [4.559, 6.758, 7.659], [2.749, 3.301, 10.514], [0.589, 0.584, 12.53], [2.836, 3.386, 5.687], [2.194, 7.564, 6.875], [2.571, 8.255, 12.227], [7.838, 1.337, 8.465], [1.458, 3.17, 9.579], [8.844, 5.968, 10.202], [4.456, 1.588, 6.458], [9.076, 8.513, 9.965], [4.912, 7.01, 11.908], [0.426, 1.388, 14.01], [5.6, 5.184, 9.795], [4.38, 9.884, 9.694], [3.384, 0.188, 13.276], [7.23, 4.709, 13.739], [0.028, 6.51, 5.726], [8.861, 1.064, 10.847], [10.154, 7.907, 7.88], [3.4, 6.889, 12.424], [5.563, 3.87, 5.453], [4.366, 4.037, 7.752], [10.446, 0.712, 10.965], [4.326, 9.26, 6.506], [7.028, 4.199, 6.155], [9.578, 4.848, 9.329], [9.852, 7.18, 12.271], [3.38, 8.829, 8.871], [7.637, 2.713, 6.363], [3.313, 0.231, 10.556], [6.116, 5.46, 14.6], [1.472, 2.885, 6.424], [4.754, 3.895, 11.941], [5.438, 9.27, 10.772], [5.888, 8.3, 12.031], [0.607, 7.782, 6.557], [3.156, 4.121, 11.841], [0.201, 0.11, 6.678], [8.792, 7.341, 11.081], [7.095, 4.871, 12.112], [0.68, 1.888, 10.179], [10.248, 0.565, 15.278], [5.708, 8.833, 13.536], [1.792, 2.91, 8.015], [9.182, 0.542, 6.366], [6.054, 4.194, 11.042], [8.021, 2.12, 9.867], [9.522, 5.233, 7.776], [7.377, 3.13, 14.026], [0.558, 9.715, 10.545], [10.381, 8.952, 9.112], [7.81, 1.194, 6.863], [5.103, 0.162, 6.899], [3.623, 8.076, 7.446], [0.626, 4.561, 9.727], [6.665, 2.75, 10.51], [5.194, 0.178, 8.507], [0.514, 9.245, 5.842], [6.644, 5.122, 7.45], [0.252, 3.848, 5.95], [9.777, 5.136, 6.189], [6.826, 1.894, 14.939], [2.494, 3.772, 13.261], [8.309, 4.967, 5.467], [10.474, 9.778, 19.836], [5.448, 8.529, 21.722], [5.449, 5.81, 21.538], [1.952, 7.064, 23.12], [1.95, 5.811, 21.538], [3.999, 7.295, 19.157], [8.905, 5.987, 19.405], [5.446, 1.809, 23.111], [7.341, 9.832, 19.785], [3.696, 0.516, 23.476], [3.774, 10.032, 19.622], [7.197, 9.647, 22.008], [0.198, 4.402, 22.025], [1.946, 3.284, 21.729], [2.16, 6.263, 19.415], [7.195, 2.956, 23.545], [8.945, 1.809, 23.114], [8.948, 3.287, 21.733], [0.672, 5.6, 14.488], [3.567, 9.011, 17.775], [8.986, 9.921, 17.538], [7.197, 8.211, 23.542], [1.942, 0.56, 21.524], [8.952, 5.815, 21.544], [8.945, 0.562, 21.525], [1.95, 8.531, 21.721], [1.972, 7.674, 17.867], [0.196, 2.956, 23.547], [5.446, 0.558, 21.524], [10.067, 1.8, 18.194], [3.698, 4.399, 22.018], [1.329, 1.365, 16.779], [0.262, 7.087, 19.66], [5.394, 5.887, 19.459], [3.7, 8.212, 23.54], [3.548, 3.559, 17.697], [6.965, 3.379, 18.146], [0.245, 3.735, 18.164], [9.076, 7.413, 17.869], [7.378, 1.841, 19.374], [5.449, 7.063, 23.12], [4.044, 9.886, 15.831], [7.02, 7.1, 19.25], [1.679, 10.052, 17.467], [7.195, 0.514, 23.481], [3.701, 5.768, 23.493], [3.679, 4.713, 19.833], [7.098, 8.887, 15.994], [1.909, 2.53, 18.39], [3.699, 9.647, 22.004], [7.142, 4.644, 19.914], [1.883, 4.984, 17.953], [7.199, 5.768, 23.498], [1.882, 1.429, 14.72], [8.949, 8.534, 21.73], [5.589, 9.697, 17.949], [9.008, 0.646, 19.392], [5.448, 3.283, 21.726], [0.206, 5.768, 23.501], [1.945, 1.809, 23.112], [0.344, 3.414, 16.137], [5.491, 0.602, 19.409], [7.344, 8.652, 18.018], [0.019, 4.602, 19.941], [0.2, 9.649, 22.006], [0.193, 0.514, 23.481], [8.951, 7.066, 23.126], [0.223, 8.584, 18.268], [7.198, 4.401, 22.023], [4.792, 7.495, 16.265], [3.696, 2.957, 23.542], [0.203, 8.212, 23.54], [10.214, 2.76, 13.625], [5.296, 1.63, 14.645], [9.859, 6.797, 13.954], [5.427, 8.878, 15.27], [2.442, 10.066, 12.022], [5.448, 4.77, 17.753], [3.484, 4.716, 15.87], [8.75, 5.286, 14.224], [5.018, 2.367, 18.608], [7.725, 0.548, 14.604], [7.373, 7.758, 11.716], [3.422, 6.386, 14.007], [8.784, 4.517, 17.954], [2.358, 4.992, 14.504], [3.724, 0.958, 14.944], [7.127, 2.374, 16.474], [9.536, 8.309, 14.826], [10.111, 4.12, 14.699], [8.73, 9.804, 15.48], [3.307, 1.928, 16.498], [4.673, 5.978, 15.404]]}, "structure_after_r2SCAN": {"cell_angstrom": [10.5, 10.5, 29.0], "elements": "Si O O Si O O O O O O O O O O Si O O O O Si O Si O Si O O O Si O O Si O Si Si O O O O O Si O O Si Si Si Si Si O O O O O O Si Si O O O Si Si Si Si O O O O O O Si Si O O O O O Hf O O Hf Hf O O O Hf Hf O Hf O Hf O O Hf O O O O O O O O O O Hf Hf O Hf O Hf Hf Hf O O Hf O O O O O O O O Hf O O O O O O Hf O O Hf O Hf Hf O Hf O Hf Hf Hf O O O O O Al Al Ti O O O O O O O O Al Al O O Al Ti O Al", "tags": "011000001100101101111111010100100110011011101011111001101100001100000110122221121212221222111222221221211121111121112211121121211222111122212122111111111111111111111", "positions_angstrom": [[5.218, 5.362, 8.218], [2.729, 5.69, 11.324], [8.772, 3.464, 9.553], [4.324, 3.213, 6.329], [1.137, 1.319, 6.145], [6.629, 0.207, 6.347], [0.399, 10.289, 8.299], [4.559, 6.758, 7.659], [2.654, 3.212, 10.547], [0.45, 0.579, 12.438], [2.836, 3.386, 5.687], [2.194, 7.564, 6.875], [2.502, 8.292, 11.794], [7.838, 1.337, 8.465], [1.398, 3.144, 9.566], [8.833, 6.014, 10.175], [4.456, 1.588, 6.458], [9.023, 8.561, 9.906], [4.846, 7.042, 11.677], [0.279, 1.47, 13.828], [5.559, 5.176, 9.778], [4.34, 9.923, 9.662], [3.223, 0.159, 13.131], [7.168, 4.764, 13.62], [0.028, 6.51, 5.726], [8.746, 1.07, 10.842], [10.154, 7.907, 7.88], [3.318, 6.945, 12.171], [5.563, 3.87, 5.453], [4.366, 4.037, 7.752], [10.321, 0.721, 10.899], [4.326, 9.26, 6.506], [7.028, 4.199, 6.155], [9.53, 4.853, 9.331], [9.808, 7.304, 12.207], [3.38, 8.829, 8.871], [7.637, 2.713, 6.363], [3.25, 0.311, 10.44], [6.106, 5.502, 14.563], [1.472, 2.885, 6.424], [4.67, 3.895, 11.919], [5.431, 9.356, 10.707], [5.813, 8.31, 11.899], [0.607, 7.782, 6.557], [3.078, 4.159, 11.782], [0.201, 0.11, 6.678], [8.737, 7.398, 11.021], [7.002, 4.95, 12.014], [0.555, 1.871, 10.09], [10.062, 0.691, 15.101], [5.561, 8.842, 13.381], [1.792, 2.91, 8.015], [9.182, 0.542, 6.366], [5.966, 4.182, 11.013], [7.933, 2.14, 9.859], [9.522, 5.233, 7.776], [7.221, 3.168, 13.812], [0.498, 9.73, 10.526], [10.381, 8.952, 9.112], [7.81, 1.194, 6.863], [5.103, 0.162, 6.899], [3.623, 8.076, 7.446], [0.566, 4.528, 9.737], [6.562, 2.729, 10.501], [5.194, 0.178, 8.507], [0.514, 9.245, 5.842], [6.644, 5.122, 7.45], [0.252, 3.848, 5.95], [9.777, 5.136, 6.189], [6.66, 1.916, 14.679], [2.386, 3.947, 13.215], [8.309, 4.967, 5.467], [10.231, 9.874, 19.5], [5.201, 8.667, 21.385], [5.202, 5.948, 21.2], [1.705, 7.202, 22.782], [1.704, 5.949, 21.2], [3.727, 7.411, 18.92], [8.655, 6.119, 19.078], [5.199, 1.947, 22.774], [7.072, 9.962, 19.471], [3.45, 0.654, 23.138], [3.561, 10.166, 19.343], [6.95, 9.785, 21.671], [-0.048, 4.54, 21.688], [1.699, 3.422, 21.392], [1.878, 6.35, 19.077], [6.948, 3.094, 23.208], [8.698, 1.947, 22.776], [8.701, 3.425, 21.395], [0.599, 5.731, 14.383], [3.33, 9.107, 17.548], [8.713, 10.035, 17.258], [6.95, 8.349, 23.204], [1.695, 0.698, 21.187], [8.705, 5.953, 21.206], [8.698, 0.7, 21.187], [1.703, 8.669, 21.384], [1.734, 7.745, 17.55], [-0.051, 3.094, 23.21], [5.2, 0.696, 21.186], [9.854, 1.894, 17.923], [3.451, 4.537, 21.681], [1.13, 1.433, 16.552], [0.004, 7.211, 19.326], [5.162, 6.044, 19.153], [3.453, 8.35, 23.203], [3.281, 3.608, 17.463], [6.798, 3.47, 17.845], [-0.009, 3.826, 17.853], [8.786, 7.525, 17.568], [7.166, 1.967, 19.078], [5.202, 7.201, 22.783], [3.797, 9.827, 15.593], [6.768, 7.245, 18.995], [1.458, 10.123, 17.235], [6.948, 0.652, 23.143], [3.454, 5.905, 23.155], [3.467, 4.816, 19.458], [6.908, 9.014, 15.699], [1.673, 2.636, 18.154], [3.452, 9.785, 21.667], [6.89, 4.77, 19.579], [1.615, 5.07, 17.621], [6.952, 5.906, 23.161], [1.733, 1.492, 14.53], [8.702, 8.672, 21.393], [5.354, 9.903, 17.631], [8.769, 0.73, 19.07], [5.202, 3.421, 21.389], [-0.041, 5.906, 23.164], [1.698, 1.947, 22.775], [0.18, 3.436, 15.87], [5.276, 0.759, 19.093], [7.053, 8.764, 17.708], [-0.208, 4.747, 19.61], [-0.047, 9.787, 21.669], [-0.054, 0.652, 23.144], [8.704, 7.204, 22.789], [-0.025, 8.675, 17.921], [6.951, 4.539, 21.686], [4.814, 7.52, 16.256], [3.449, 3.095, 23.204], [-0.044, 8.35, 23.202], [10.122, 2.84, 13.343], [5.129, 1.608, 14.443], [9.783, 6.888, 13.872], [5.204, 8.839, 15.063], [2.306, 10.083, 11.825], [5.375, 5.002, 17.339], [3.408, 4.845, 15.727], [8.698, 5.329, 14.049], [4.851, 2.588, 18.339], [7.593, 0.622, 14.276], [7.319, 7.788, 11.66], [3.241, 6.65, 13.76], [8.556, 4.642, 17.629], [2.352, 5.278, 14.356], [3.544, 0.952, 14.745], [6.933, 2.394, 16.221], [9.453, 8.385, 14.766], [10.114, 4.209, 14.407], [8.54, 9.902, 15.233], [3.147, 1.926, 16.325], [4.923, 5.808, 15.797]]}, "run_times": ["melt and quench of 2 cells with the learned potential PET-MAD, 64 runs (165 atoms): 2,324 to 6,083 s each on 4 vCPUs (AMD EPYC, Intel Xeon).", "r²SCAN relaxation, 128 runs (165 atoms): 109 to 715 s each on 16 vCPUs (AMD EPYC, Intel Xeon).", "HSE06 single point, 4 runs (165 atoms): 461 to 932 s each on 16 vCPUs (AMD EPYC, Intel Xeon)."]}